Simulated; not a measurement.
{"formula": "YSc3C2S2", "space_group": "P3m1", "property": "spin–orbit splittings at the band edges", "method": {"name": "r²SCAN with spin–orbit coupling", "program": "dft", "known_error": "In our tests on 11 semiconductors with no atom heavier than tellurium, r²SCAN's split-off energies were typically 5% under the measured ones (in Carrier and Wei, arXiv:cond-mat/0403409), while its gaps are usually too narrow, and its spin splittings have had only one test against measurement (Sakano et al., arXiv:1205.3005)."}, "notes": ["The bands, and so the gap, were made self-consistent with spin–orbit coupling, with no atom moved."], "caution": "Some of these results are doubtful; see the notes after them.", "values": {"r²SCAN_gap_without_the_coupling_eV": 0.1, "r²SCAN_gap_with_the_coupling_eV": 0.08, "valence_top_at": "Γ", "conduction_bottom_at": "M", "valence_spin_splitting_meV": 0, "valence_spin_splitting_coefficient_α_eV_Å": "under 0.05", "conduction_spin_splitting_meV": 0, "conduction_spin_splitting_coefficient_α_eV_Å": 0.05}, "structure": {"cell": {"a": 3.516, "c": 12.175}, "sites": [["Y", "1a", 0, 0, 0], ["Sc", "1a", 0, 0, 0.302], ["Sc", "1b", "1/3", "2/3", 0.5008], ["Sc", "1b", "1/3", "2/3", 0.7876], ["C", "1c", "2/3", "1/3", 0.4017], ["C", "1c", "2/3", "1/3", 0.8878], ["S", "1a", 0, 0, 0.6445], ["S", "1b", "1/3", "2/3", 0.1596]], "relaxed_in": "r²SCAN", "starting_structure": "a calculated one from the Open Quantum Materials Database"}, "ground_state": {"method": "r²SCAN", "program": "dft", "energy_above_hull_meV_per_atom": 40, "magnetic_order": "none"}, "notes_on_the_results": {"notes": ["r²SCAN's gap with the coupling, 0.08 eV, is well under HSE06's with spin–orbit coupling, 0.46, which can make the spin splittings many times too large.", "Without the coupling, neither edge is a threefold level that lies clear of the other bands, so no split-off energy is given.", "Spins at the valence edge: the band's two branches lie within 1 meV of each other. Near Γ they have no splitting that is linear in k, or one with a coefficient under 0.05 eV Å.", "Spins at the conduction edge: the band's two branches lie within 1 meV of each other. Near M they part by 2αk, with a linear coefficient α of 0.05 eV Å along [0 1 0] and next to nothing across it. The spins keep mostly to one axis, roughly along [3 2 −1]. Their component along it makes up 97% of their squared length, with each direction of k weighted by its splitting squared. The points that are equivalent to it, or nearly, have other axes, and over them all the share is 56%. Rashba's pattern makes up 68% of the spins' squared length, with the same weights.", "The remaining notes are on the crystal's structure and ground state.", "In r²SCAN, a gap as narrow as this crystal's is often half the real one, or less."]}, "run_times": {"this_property": ["r²SCAN+SOC single point with band energies (8 atoms, 225 k-points, with a search for the band edges over many further k-points): 22 s on 16 vCPUs (AMD EPYC)."]}}